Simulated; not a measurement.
{"formula": "Ca3Ir4Si4", "space_group": "I-43m", "property": "surface energy and work function", "of": {"face": "(1 0 0)", "terminations": ["2 Ir, with 2 Si at 0.33 Å beneath it as cut", "3 Ca, with 2 Ir at 1.03 Å beneath it as cut"]}, "method": {"name": "r²SCAN on a slab", "program": "dft", "known_error": "In our r²SCAN tests, work functions were 0.2 eV too low on average and up to 0.7 (37 faces of 16 crystals), and five elements' mean surface energies within 21% of measurement; compounds' are untested."}, "notes": ["The surface stress is rough: in our test on one face of a metal, it went from 0.8 to 1.9 N/m with the mesh and the thickness.", "The slab's two sides differ, so its energy and stress are their means, and any pair of numbers is in the order of the terminations.", "The slab is bare and stoichiometric. A learned potential (PET-OMat) chose its cut and starting positions, from which r²SCAN relaxed it, with its middle held. A reconstruction may have been missed, and no other thickness was tried.", "The values leave out spin–orbit coupling."], "values": {"mean_surface_energy_J_per_m2": 1.65, "work_function_eV": [4.94, 2.84], "mean_tensile_surface_stress_averaged_over_directions_N_per_m": 0.5, "outer_atoms_move_out_from_slab_middle_A": [{"Ir": -0.22}, {"Ca": {"least": -0.21, "greatest": -0.08}}]}, "structure": {"cell": {"a": 7.421}, "sites": [["Ca", "6b", 0, 0.5, 0.5], ["Ir", "8c", 0.139, 0.139, 0.139], ["Si", "8c", 0.3167, 0.3167, 0.3167]], "relaxed_in": "r²SCAN", "starting_structure": "a measured one from the Crystallography Open Database", "slab": {"atoms": 33, "thickness_A": 11.1, "surface_cell": {"a": 7.42, "b": 7.42, "gamma": 90.0}}}, "ground_state": {"method": "r²SCAN", "program": "dft", "energy_above_hull_meV_per_atom": 0, "magnetic_order": "none"}, "notes_on_the_results": {"notes": ["The cut breaks 10.9 Ca–Ir (3.05 Å), 10.9 Ca–Si (3.04 Å), 7.3 Ir–Ir (2.92 Å), 7.3 Ir–Si (2.44 Å) and 3.6 Ca–Ca (3.71 Å) bonds per nm², besides 10.9 Ca–Si (3.59 Å) contacts, for the two new faces together.", "Another cut of this face gives 1.56 J/m², as the mean of its two sides."]}, "run_times": {"this_property": ["The learned potential PET-OMat, first guess at the structure, which DFT may not use (11 atoms): 12 s on 4 vCPUs (AMD EPYC).", "The learned potential PET-OMat, screening and relaxations of candidate slabs, 3 runs (at most 112 atoms): from 48 s (1 face) to 5.7 min (7 faces) on 16 vCPUs (AMD EPYC), summing to 8.2 min.", "r²SCAN relaxation in a fixed cell, 6 runs (cell with vacuum): from 30 s (33 atoms, 25 k-points, 5 steps) to 3.6 min (66 atoms, 15 k-points, 5 steps) on 16 vCPUs (AMD EPYC), summing to 10 min.", "r²SCAN single point, 9 runs: from 29 s (22 atoms, 81 k-points, cell with vacuum) to 4.2 min (66 atoms, 32 k-points, cell with vacuum) on 16 vCPUs (AMD EPYC), summing to 16 min.", "r²SCAN single point, 2 runs (11 atoms): 4.4 min (1,152 k-points) and 4.5 min (1,053 k-points) on 4 vCPUs (AMD EPYC).", "Together these used 9.9 vCPU-hours.", "These runs were for 6 cuts of its faces together."]}}